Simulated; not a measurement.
{"formula": "Ag2Ta4O11", "space_group": "R-3c", "property": "Bader charges", "method": {"name": "r²SCAN, with Bader's analysis of the density", "program": "our DFT code", "known_error": "In our tests on over 100 crystals, our DFT code's and VASP's mean charges of an element differed by 0.01 e in the median, and by about 0.3 e at most, in perchlorates, where our DFT code's match a calculation with all the electrons."}, "notes": ["A Bader charge is not an oxidation state: in a salt it's usually smaller, and in an alloy it also counts how the atoms share the space.", "Our own script averages the atoms' charges, and gives any maximum of the density on a bond between two like atoms of a non-metal or metalloid to those atoms.", "The values leave out spin–orbit coupling.", "The remaining notes are on the crystal's structure and ground state.", "r²SCAN puts Cu's and Ag's filled d levels too high, so such a compound's gap is typically 0.8 to 1.5 eV too narrow, and can close."], "structure": {"cell": {"a": 6.213, "c": 36.957}, "sites": [["Ag", "12c", 0, 0, 0.1707], ["Ta", "6b", 0, 0, 0], ["Ta", "18e", 0.3635, 0, 0.25], ["O", "12c", 0, 0, 0.0932], ["O", "18e", 0.752, 0, 0.25], ["O", "36f", 0.0347, 0.2768, 0.531]], "relaxed_in": "r²SCAN", "starting_structure": "a calculated one from the Materials Project"}, "values": {"mean_charges_e": {"Ag": 0.74, "Ta": 3.07, "O": -1.25}, "mean_basin_volumes_Å3": {"Ag": 18.9, "Ta": 8.8, "O": 12.1}}, "ground_state": {"method": "r²SCAN", "program": "our DFT code", "energy_above_hull_meV_per_atom": 0, "magnetic_order": "none"}, "run_times": {"this_property": ["Our DFT code, r²SCAN single point with Bader charges (34 atoms, 100 k-points): 12 s on 16 vCPUs (AMD EPYC)."]}}